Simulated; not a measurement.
{"formula": "YSc5Al6", "space_group": "Immm", "property": "Bader charges", "method": {"name": "r²SCAN, with Bader's analysis of the density", "program": "our DFT code", "known_error": "In our tests on over 100 crystals, our DFT code's and VASP's mean charges of an element differed by 0.01 e in the median, and by about 0.3 e at most, in perchlorates, where our DFT code's match a calculation with all the electrons."}, "notes": ["Sites are numbered by element in the order of the structure's list, and are given only where an element's atoms differ by 0.05 e or more.", "A Bader charge is not an oxidation state: in a salt it's usually smaller, and in an alloy it also counts how the atoms share the space.", "Our own script averages the atoms' charges, and gives any maximum of the density on a bond between two like atoms of a non-metal or metalloid to those atoms.", "Electrons between the atoms, as in an electride, count as an atom's unless the density has a maximum there."], "values": {"mean_charges_e": {"Y": 1.26, "Sc": 1.29, "Al": -1.28}, "charges_of_unlike_sites_e": {"Al1": -1.34, "Al2": -1.26}, "mean_basin_volumes_Å3": {"Y": 16.9, "Sc": 12.8, "Al": 26.2}}, "structure": {"cell": {"a": 4.825, "b": 6.809, "c": 14.48}, "sites": [["Y", "2a", 0, 0, 0], ["Sc", "2d", 0.5, 0, 0.5], ["Sc", "4i", 0, 0, 0.3309], ["Sc", "4j", 0.5, 0, 0.1628], ["Al", "4h", 0, 0.2316, 0.5], ["Al", "8l", 0, 0.2594, 0.1708]], "relaxed_in": "r²SCAN", "starting_structure": "a calculated one from the Alexandria database"}, "ground_state": {"method": "r²SCAN", "program": "our DFT code", "energy_above_hull_meV_per_atom": 27, "magnetic_order": "none"}, "run_times": {"this_property": ["Our DFT code, r²SCAN single point with Bader charges (12 atoms, 432 k-points): 10 s on 16 vCPUs (AMD EPYC)."]}}